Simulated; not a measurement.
{"formula": "NbTe2", "space_group": "P6_3/mmc", "property": "relaxed structure and formation energy", "method": {"name": "r²SCAN+rVV10", "program": "dft", "known_error": "On layered crystals in our tests, it missed measured formation enthalpies by 0.08 eV per atom and volumes by 1.9% on average. Its competing phases and elements may have used any of our builds. Put on one zero, their energies agreed within 0.13 meV per atom in nine of ten, but about one magnetic run in fifty ended in another state."}, "notes": ["A learned potential took the relaxation's first steps, and DFT finished it. No distortion of lower symmetry was looked for, except any that an order of spins or orbitals brings, so the crystal may be unstable against one.", "The values with spin–orbit coupling rest on a further run, with no atom moved and the spins started along c. All the others leave it out.", "The hull is built from a list of measured and predicted phases of these elements, in the same method. Most of those were relaxed by a learned potential and then loosely by DFT, which in a few left the potential's cell as it was.", "In our tests the cohesive energies of 22 transition metals missed by 0.4 eV per atom on average, and a compound carries its elements' errors in proportion.", "The states at the Fermi level are averaged over about 0.1 eV.", "The formation energy is relative to bcc Nb and trigonal Te.", "r²SCAN+rVV10 can give a metal moments that are too large, or that the real one lacks, and can choose the wrong order."], "caution": "Some of these results are doubtful; see the notes after them.", "structure": {"cell": {"a": 3.712, "c": 13.801}, "sites": [["Nb", "2b", 0, 0, 0.25], ["Te", "4f", "1/3", "2/3", 0.1185]], "relaxed_in": "r²SCAN+rVV10", "before_relaxation": {"source": "a guess, made by putting other elements into a known structure and scaling its cell", "space_group": "P6_3/mmc", "cell": {"a": 3.801, "c": 13.85}, "sites": [["Nb", "2b", 0, 0, 0.25], ["Te", "4f", "1/3", "2/3", 0.116]]}}, "values": {"formation_energy_eV_per_atom": -0.543, "energy_above_hull_meV_per_atom": 0, "cohesive_energy_eV_per_atom": 4.47, "band_gap_eV": 0.0, "states_at_fermi_level_per_eV_per_atom": 0.47, "unenhanced_sommerfeld_coefficient_mJ_per_K2_per_mol_of_atoms": 1.11, "density_g_per_cm3": 7.02, "volume_Å3_per_atom": 27.45, "magnetic_order": "antiferromagnetic", "kind_of_order_is_decided_in_this_method": false, "net_moment_μB_per_formula_unit": 0.0, "formation_energy_with_spin_orbit_eV_per_atom": -0.538, "band_gap_with_spin_orbit_eV": 0.0, "states_at_fermi_level_with_spin_orbit_per_eV_per_atom": 0.56, "dimensions_of_bonding": 2, "is_polar": false, "nearest_neighbours_Å": {"Nb–Te": 2.81}, "neighbours": {"Nb": "6 Te at 2.81 Å [NbTe₆ trigonal prism]", "Te": "3 Nb at 2.81 Å"}, "shortest_distances_of_other_pairs_Å": {"Nb–Nb": 3.71}, "lowest_mixture_of_other_formulas": [{"formula": "Nb5Te8", "space_group": "P312", "share_of_atoms": 0.619, "formation_energy_eV_per_atom": -0.535, "structure_is_by_analogy": true}, {"formula": "NbTe3", "space_group": "Cmcm", "share_of_atoms": 0.381, "formation_energy_eV_per_atom": -0.429, "structure_is_from": "Alexandria"}], "energy_above_that_mixture_meV_per_atom": -48}, "measured": ["Measured on NbTe2 (C2/m): Sommerfeld coefficient 1 mJ/(K²·mol of atoms).", "Measured on NbTe2 (C2/m): band gap 0 eV (a metal, no gap).", "Measured on NbTe2 (C2/m): density 7.6 g/cm³.", "Measured on NbTe2 (hexagonal): density 7.6 g/cm³ (298 K).", "Measured on NbTe2 (C2/m): volume 26.20 Å³/atom (diffraction)."], "notes_on_the_results": {"notes": ["Through its 6 Te, Nb shares edges with 6 Nb.", "The strongest bonds, judged by their lengths, form layers, and the shortest contact between those is Te–Te at 3.91 Å.", "Another structure of this formula, a measured one (COD 2310357) in space group C2/m, lies 4 meV per atom below the crystal, which counts as a tie, and its volume is about 3% smaller.", "The magnetic order is undecided, since the lowest states are too close to rank with confidence."]}, "run_times": {"relaxation_and_ground_state": ["The learned potential PET-MAD, first guess at the structure, which DFT may not use (6 atoms): 12 s on 4 vCPUs (AMD EPYC).", "r²SCAN+rVV10 single point, 8 runs (6 atoms): from 7 s (72 k-points, spin-polarised) to 17 s (576 k-points, spin-polarised, light settings) on 4 vCPUs (AMD EPYC), summing to 1.7 min.", "r²SCAN+rVV10 single point, 7 runs (spin-polarised, light settings): from 11 s (12 atoms, 242 k-points) to 36 s (24 atoms, 144 k-points) on 16 vCPUs (AMD EPYC), summing to 2.8 min.", "r²SCAN+rVV10 relaxation, 3 runs (6 atoms, spin-polarised): from 11 s (300 k-points, 6 steps) to 20 s (676 k-points, 4 steps) on 16 vCPUs (AMD EPYC), summing to 49 s.", "r²SCAN+rVV10 single point with band energies (6 atoms, 676 k-points, bands at 124 k-points, spin-polarised): 19 s on 16 vCPUs (AMD EPYC).", "r²SCAN+rVV10 single point with density of states (6 atoms, 192 k-points, 1,536-point k-mesh for the density of states, spin-polarised): 15 s on 16 vCPUs (AMD EPYC).", "r²SCAN+rVV10+SOC single point with density of states (6 atoms, 192 k-points, 1,536-point k-mesh for the density of states): 89 s on 16 vCPUs (AMD EPYC).", "Together these used 97 vCPU-minutes."]}}